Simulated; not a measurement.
{"formula": "K2LiInP2", "space_group": "Ibam", "property": "orbital make-up of the electronic states", "method": {"name": "r²SCAN+rVV10, with Löwdin's projections of the states", "program": "our DFT code", "known_error": "In our tests on 61 crystals, our DFT code and VASP agreed within 0.05 eV on a centre and 1 point on a share nine times in ten, but another choice of orbitals often changes a share by 10 to 60% of itself, and typically moves a centre by 0.1 eV, or by 0.3 for an early metal's d and 0.7 for a metal's p."}, "notes": ["Our DFT code projects the states on free atoms' orbitals, made orthogonal by Löwdin's method, and our own script averages over energy, so counts and shares are approximate.", "A shell's centre is the mean energy of the middle 80% of its filled states, over all its element's atoms, and its marks are the means around their 10% and 90% points. Its count includes its share of the bonds, so a formally empty shell has one too.", "Energies are from the valence-band top, and states are counted down to −17 eV. A shell may have gaps between its marks, so its centre is a mean and needn't be a level. Weight in a distant band can pull a mark far out, and the centre too.", "The shares of the highest filled and the lowest empty state are means over any states that are degenerate with them. Those within 0.3 eV can differ, since a flatter band nearby can outweigh that state.", "The rest of the states lies in shells that aren't named, such as most elements' outer s, or in no orbital, as between the atoms. At the lowest empty state it is so large that the named shells are a poor description. Most metals' empty p shells aren't projected on, so their neighbours' counts and shares take in part of that weight.", "These states are calculated without spin–orbit coupling, which would split In 5p.", "The remaining notes are on the crystal's structure and ground state.", "The gap in r²SCAN+rVV10 is typically 20 to 30% too narrow, by our tests."], "caution": "The crystal's structure or ground state is in some doubt; see the notes after the results.", "values": {"filled_shells": {"K 3p": {"electrons_per_atom": 6.0, "centre_eV": -14.46, "lower_mark_eV": -14.6, "upper_mark_eV": -14.3}, "In 5s": {"electrons_per_atom": 1.0, "centre_eV": -5.91, "lower_mark_eV": -10.4, "upper_mark_eV": -4.2}, "In 5p": {"electrons_per_atom": 1.9, "centre_eV": null, "lower_mark_eV": null, "upper_mark_eV": -1.4}, "P 3p": {"electrons_per_atom": 4.4, "centre_eV": -1.52, "lower_mark_eV": -3.9, "upper_mark_eV": -0.4}}, "shares_within_0.3_eV_of_the_valence_band_top_percent": {"P 3p": 94, "In 5p": 1, "the rest": 4}, "shares_within_0.3_eV_of_the_conduction_band_bottom_percent": {"In 5s": 34, "P 3p": 26, "In 5p": 3, "the rest": 37}, "shares_of_the_highest_filled_state_percent": {"P 3p": 97, "the rest": 3}, "shares_of_the_lowest_empty_state_percent": {"P 3p": 9, "In 5s": 6, "the rest": 84}}, "structure": {"cell": {"a": 6.238, "b": 14.913, "c": 6.389}, "sites": [["K", "8j", 0.2331, 0.1757, 0], ["Li", "4a", 0, 0, 0.25], ["In", "4b", 0.5, 0, 0.25], ["P", "8j", 0.2397, 0.4035, 0]], "relaxed_in": "r²SCAN+rVV10", "starting_structure": "a calculated one, made by putting other elements into a structure from the Materials Project or the Crystallography Open Database and relaxing it with the learned potential PET-OMat"}, "ground_state": {"method": "r²SCAN+rVV10", "program": "our DFT code", "energy_above_hull_meV_per_atom": 19, "magnetic_order": "none"}, "notes_on_the_results": {"notes": ["Part of In 5p lies far down, among the s bands, which pull its lower mark down to −9.8 eV, and can pull its centre too, which comes out at −4.52 eV, so neither is given as a value.", "The highest energy at which K 3p holds most of the states is −14.30 eV, and the next band begins 3.60 eV above that.", "The remaining notes are on the crystal's structure and ground state.", "The crystal lies 19 meV per atom above another structure of this formula, one built by analogy with a form of K₂LiInAs₂, in space group Cmce."]}, "run_times": {"this_property": ["Our DFT code, r²SCAN+rVV10 single point with density of states (12 atoms, 5×5×5 k-mesh, 10×10×10 k-mesh for the density of states): 21 s on 16 vCPUs (AMD EPYC)."]}}